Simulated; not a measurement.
{"formula": "La4BiAs3", "space_group": "Pmmm", "property": "relaxed structure and formation energy", "method": {"name": "r²SCAN+rVV10", "program": "dft"}, "notes": ["A learned potential took the relaxation's first steps, and DFT finished it. No distortion of lower symmetry was looked for, except any that an order of spins or orbitals brings, so the crystal may be unstable against one.", "The values with spin–orbit coupling rest on a further run, with no atom moved. All the others leave it out.", "The hull is built from a list of measured and predicted phases of these elements, in the same method. Most of those were relaxed by a learned potential and then loosely by DFT, which in a few left the potential's cell as it was.", "Without spin–orbit coupling, which lowers free atoms of Tl, Pb, Bi and Po, the cohesive energy is too high.", "A label such as La1 counts that element's sites, in the structure's order.", "The formation energy is relative to double hcp La, rhombohedral Bi and grey As.", "Our list of phases has no other structure of this formula, so none was compared."], "caution": "Some of these results are doubtful; see the notes after them.", "structure": {"cell": {"a": 4.431, "b": 6.308, "c": 8.914}, "sites": [["La", "1a", 0, 0, 0], ["La", "1c", 0, 0, 0.5], ["La", "2t", 0.5, 0.5, 0.2651], ["Bi", "1e", 0, 0.5, 0], ["As", "1g", 0, 0.5, 0.5], ["As", "2s", 0.5, 0, 0.2529]], "relaxed_in": "r²SCAN+rVV10", "before_relaxation": {"source": "a calculated one from the Alexandria database", "space_group": "Pmmm", "cell": {"a": 4.442, "b": 6.322, "c": 8.947}, "sites": [["La", "1a", 0, 0, 0], ["La", "1c", 0, 0, 0.5], ["La", "2t", 0.5, 0.5, 0.2661], ["Bi", "1e", 0, 0.5, 0], ["As", "1g", 0, 0.5, 0.5], ["As", "2s", 0.5, 0, 0.2527]]}}, "values": {"formation_energy_eV_per_atom": -1.665, "energy_above_hull_meV_per_atom": 37, "cohesive_energy_eV_per_atom": 5.25, "band_gap_eV": 0.0, "states_at_fermi_level_per_eV_per_atom": 0.04, "unenhanced_sommerfeld_coefficient_mJ_per_K2_per_mol_of_atoms": 0.11, "density_g_per_cm3": 6.59, "volume_Å3_per_atom": 31.14, "magnetic_order": "none", "formation_energy_with_spin_orbit_eV_per_atom": -1.668, "band_gap_with_spin_orbit_eV": 0.0, "states_at_fermi_level_with_spin_orbit_per_eV_per_atom": 0.07, "dimensions_of_bonding": 3, "is_polar": false, "nearest_neighbours_Å": {"La–As": 3.05, "La–Bi": 3.15}, "neighbours": {"La1": "2 Bi at 3.15 Å and 4 As at 3.16 Å", "La2": "6 As (4 at 3.12 and 2 at 3.15 Å) [LaAs₆ octahedron]", "La3": "4 As (2 at 3.05 and 2 at 3.16 Å) and 2 Bi at 3.24 Å [LaAs₄, with angles of 91, 93 and 176°]", "Bi": "6 La (2 at 3.15 and 4 at 3.24 Å) [octahedron, angles 86 to 94°]", "As1": "6 La (4 at 3.05 and 2 at 3.15 Å)", "As2": "6 La (2 at 3.12 and 4 at 3.16 Å)"}, "lowest_mixture_of_other_formulas": [{"formula": "LaAs", "space_group": "Fm-3m", "share_of_atoms": 0.75, "formation_energy_eV_per_atom": -1.834, "structure_is_from": "the Materials Project"}, {"formula": "LaBi", "space_group": "Fm-3m", "share_of_atoms": 0.25, "formation_energy_eV_per_atom": -1.305, "structure_is_from": "the Materials Project"}], "energy_above_that_mixture_meV_per_atom": 37}, "notes_on_the_results": {"notes": ["The states at the Fermi level are averaged over about 0.1 eV. Its bands overlap so little that this average may be what gives it most of them, so they and the Sommerfeld coefficient are only rough.", "Through its 4 As, La1 shares edges with 4 La, and corners with 12 La (La–As–La 91 to 179°). Through its 6 As, La2 shares edges with 12 La, and corners with 6 La (La–As–La 179 to 180°). Through its 4 As, La3 shares edges with 5 La, and corners with 10 La (La–As–La 91 to 180°). That count leaves out Bi.", "No lower state came from starting with parallel spins.", "It has no gap, as the valence and conduction bands overlap, by at least 0.11 eV.", "With spin–orbit coupling it has no gap, as the valence and conduction bands overlap by at least 0.32 eV. Without it there is none, as they overlap by at least 0.11 eV. The two overlaps come from different k-points, so a change in them needn't all be the coupling's.", "Its bands, in r²SCAN+rVV10, touch or overlap only slightly, and that functional can close a real gap."], "on_the_method": {"known_error": "On compounds with a large volume per atom in our tests, it missed measured formation enthalpies by 0.06 eV per atom and volumes by 1.7% on average. Its competing phases and elements may have used any of our builds. Put on one zero, their energies agreed within 0.13 meV per atom in nine of ten, but about one magnetic run in fifty ended in another state."}}, "run_times": {"relaxation_and_ground_state": ["The learned potential PET-MAD, first guess at the structure, which DFT may not use (8 atoms): 10 s on 4 vCPUs (AMD EPYC).", "r²SCAN+rVV10 single point, 5 runs (8 atoms): from 13 s (120 k-points, light settings) to 27 s (336 k-points) on 4 vCPUs, summing to 92 s.", "r²SCAN+rVV10 relaxation, 2 runs (8 atoms): 8 s (80 k-points, 5 steps) and 11 s (144 k-points, 4 steps) on 16 vCPUs (AMD EPYC).", "r²SCAN+rVV10 single point with band energies, 2 runs (8 atoms, 200 k-points): 11 s (bands at 180 k-points) and 20 s (bands at 508 k-points) on 16 vCPUs (AMD EPYC).", "r²SCAN+rVV10 single point with band energies (8 atoms, 200 k-points, bands at 15 k-points): 17 s on 4 vCPUs (AMD EPYC).", "r²SCAN+rVV10 single point with density of states (8 atoms, 108 k-points, 864-point k-mesh for the density of states): 12 s on 16 vCPUs (AMD EPYC).", "r²SCAN+rVV10+SOC single point with density of states (8 atoms, 108 k-points, 864-point k-mesh for the density of states): 44 s on 16 vCPUs (AMD EPYC).", "r²SCAN+rVV10+SOC single point with band energies (8 atoms, 108 k-points, bands at 14 k-points): 19 s on 16 vCPUs (AMD EPYC).", "Together these used 41 vCPU-minutes."]}}